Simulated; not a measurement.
{"formula": "Y3ThRu4", "space_group": "R-3m", "property": "electric field gradients and quadrupole couplings", "method": {"name": "r²SCAN", "program": "dft", "known_error": "In our tests on 74 crystals, 83 quadrupole couplings of various elements lay typically 10% from the measured ones, and within 25% four times in five, though small ones can be far off."}, "notes": ["The gradients are for atoms at rest. Vzz is the tensor's principal value of largest size. A coupling is the size of eQVzz/h, for the isotope's tabulated quadrupole moment Q (Stone, IAEA, INDC(NDS)-0833, 2021). A site's number counts its element's sites in the structure's order.", "Spin–orbit coupling is left out, which can move the gradients at and beside Th. In our tests it moved some heavy elements' by next to nothing, and Bi's in Bi₂Se₃ by over half.", "We haven't compared a gradient at Th with measurement, so the known error doesn't cover it."], "caution": "Some of these results are doubtful; see the notes after them.", "structure": {"cell": {"a": 4.863, "c": 23.539}, "sites": [["Y", "3a", 0, 0, 0], ["Y", "6c", 0, 0, 0.2537], ["Th", "3b", 0, 0, 0.5], ["Ru", "6c", 0, 0, 0.1271], ["Ru", "6c", 0, 0, 0.3786]], "relaxed_in": "r²SCAN", "starting_structure": "a calculated one from the Alexandria database"}, "values": {"sites": {"Y1": {"Vzz_1e21_V_per_m2": -0.64, "asymmetry": 0.0}, "Y2": {"Vzz_1e21_V_per_m2": -0.04}, "Th": {"Vzz_1e21_V_per_m2": 18.4, "asymmetry": 0.0, "isotope": "229Th", "quadrupole_coupling_size_MHz": 1386, "highest_NQR_line_MHz": 416}, "Ru1": {"Vzz_1e21_V_per_m2": -2.74, "asymmetry": 0.0, "Vzz_axis": "along c (towards a neighbouring Y)", "isotope": "101Ru", "quadrupole_coupling_size_MHz": 30.5, "highest_NQR_line_MHz": 9.16}, "Ru2": {"Vzz_1e21_V_per_m2": 4.24, "asymmetry": 0.0, "Vzz_axis": "along c (along its bonds to Th and Y)", "isotope": "101Ru", "quadrupole_coupling_size_MHz": 47.1, "highest_NQR_line_MHz": 14.1}}}, "ground_state": {"method": "r²SCAN", "program": "dft", "energy_above_hull_meV_per_atom": 0, "magnetic_order": "none"}, "notes_on_the_results": {"notes": ["By Löwdin's projections, Ru1's d orbitals hold 7.48 electrons, and dxy + dx²−y² − (dxz + dyz)/2 − dz² is −0.04, with z along the axis of Vzz; Ru2's d orbitals hold 7.52 electrons, and dxy + dx²−y² − (dxz + dyz)/2 − dz² is +0.07, with z along the axis of Vzz. These counts move charge from anions to cations, so they compare only between sites with like neighbours, and to about 0.03 electron. A positive imbalance makes Vzz more positive, but uneven p orbitals, which aren't counted, often outweigh it.", "At Y1, Y2 and Th, a coarser mesh of k-points may change the gradient by up to a quarter, or by 0.04 × 10²¹ V/m² where it is small.", "At Y2 the asymmetry comes out as 0.00. Only Vzz is given as a value, and it shows only that the gradient is near zero, since in a metal so small a one may be mostly the k-mesh's noise."]}, "run_times": {"this_property": ["r²SCAN single point with electric field gradients, 2 runs (8 atoms): 8 s (1,323 k-points) and 9 s (2,916 k-points) on 16 vCPUs.", "r²SCAN single point (8 atoms, 500 k-points): 22 s on 4 vCPUs (Intel Xeon).", "Together these used 6.0 vCPU-minutes."]}}